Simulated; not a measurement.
{"formula": "SrAuAl6", "space_group": "P4/mmm", "property": "orbital make-up of the electronic states", "method": {"name": "r²SCAN, with Löwdin's projections of the states", "program": "our DFT code", "known_error": "In our tests on 61 crystals, our DFT code and VASP agreed within 0.05 eV on a centre and 1 point on a share nine times in ten, but another choice of orbitals often changes a share by 10 to 60% of itself, and typically moves a centre by 0.1 eV, or by 0.3 for an early metal's d and 0.7 for a metal's p."}, "notes": ["Our DFT code projects the states on free atoms' orbitals, made orthogonal by Löwdin's method, and our own script averages over energy, so counts and shares are approximate.", "A shell's centre is the mean energy of the middle 80% of its filled states, over all its element's atoms, and its marks are the means around their 10% and 90% points. Its count includes its share of the bonds, so a formally empty shell has one too.", "Energies are from the Fermi level, and states are counted down to −12 eV, or −17 for Al 3p. A shell may have gaps between its marks, so its centre is a mean and needn't be a level. Weight in a distant band can pull a mark far out, and the centre too.", "Densities of states are of both spins, and are converged to about 5%, except beside narrow peaks and in dips. Those at the Fermi level are averaged over about 0.1 eV, so beside a steep edge they take in its tail.", "The rest of the states lies in shells that aren't named, such as most elements' outer s, or in no orbital, as between the atoms. Most metals' empty p shells aren't projected on, so their neighbours' counts and shares take in part of that weight.", "The empty d shell of Sr is projected on for the shares, and not for the counts.", "The d shell of Sr is wide enough to take in part of the neighbours' states, so its weight at the Fermi level can be too high.", "These states are calculated without spin–orbit coupling, which would split Au 5d."], "structure": {"cell": {"a": 4.348, "c": 8.641}, "sites": [["Sr", "1a", 0, 0, 0], ["Au", "1b", 0, 0, 0.5], ["Al", "2h", 0.5, 0.5, 0.1512], ["Al", "4i", 0, 0.5, 0.3302]], "relaxed_in": "r²SCAN", "starting_structure": "a calculated one from the Open Quantum Materials Database"}, "values": {"filled_shells": {"Au 5d": {"electrons_per_atom": 9.5, "centre_eV": -6.45, "lower_mark_eV": -7.4, "upper_mark_eV": -5.0}, "Al 3p": {"electrons_per_atom": 2.4, "centre_eV": -3.34, "lower_mark_eV": -7.5, "upper_mark_eV": -0.8}}, "states_at_the_fermi_level_per_eV_per_atom": 0.21, "mean_states_per_eV_per_atom_in_ranges_from_the_fermi_level": {"−1.5 to 0 eV": 0.32, "−0.3 to 0 eV": 0.24, "0 to 0.3 eV": 0.2, "0 to 1.5 eV": 0.32}, "shares_at_the_fermi_level_percent": {"Al 3p": 69, "Sr 4d": 10, "Au 5d": 1, "the rest": 20}, "states_at_the_fermi_level_per_eV_per_atom_of_its_element": {"Sr 4d": 0.17, "Au 5d": 0.024, "Al 3p": 0.19}}, "ground_state": {"method": "r²SCAN", "program": "our DFT code", "energy_above_hull_meV_per_atom": 5, "magnetic_order": "none"}, "notes_on_the_results": {"notes": ["Within 1.5 eV of the Fermi level the density of states, per eV and atom and averaged over about 0.1 eV, is highest (0.63) at the upper end of that range. Within 1.5 eV of the Fermi level it is lowest (0.14) at +0.55 eV."]}, "run_times": {"this_property": ["Our DFT code, r²SCAN single point with density of states, 2 runs (8 atoms, 256 k-points, 1,800-point k-mesh for the density of states): 6 to 8 s each on 16 vCPUs (AMD EPYC).", "Of these, the runs added for the analysis of the shells (methods run: r²SCAN) used 96 vCPU-seconds.", "Of these, the runs added for the analysis of the Fermi level (methods run: r²SCAN) used 2.1 vCPU-minutes.", "A calculation may also rest on runs that weren't added for it."]}}